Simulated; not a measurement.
{"formula": "MnCr2NbO8", "space_group": "Cmmm", "property": "magnetic ground state among collinear orders", "method": {"name": "r²SCAN+U (U = 1.7 eV on Mn and 1 eV on Cr)", "program": "dft", "known_error": "On oxides and halides with a U in our tests, it told rightly whether a magnet has a net moment or is an antiferromagnet in 158 of 184, missed measured ordered moments by 0.3 μB on average, and gave an order to 10 of 11 that really have none. Its competing phases and elements may have used any of our builds. Put on one zero, their energies agreed within 0.13 meV per atom in nine of ten, but about one magnetic run in fifty ended in another state."}, "notes": ["The moments are spins alone, and a site's is that within a sphere whose radius is about 0.4 of its atom's shortest bond.", "A label such as O1 counts that element's sites, in the structure's order.", "In our tests on oxides, the gap in r²SCAN with a U missed measured ones by 0.5 eV on average, and was about as often too wide as too narrow."], "caution": "Some of these results are doubtful; see the notes after them.", "structure": {"cell": {"a": 6.383, "b": 6.437, "c": 5.92}, "sites": [["Mn", "2a", 0, 0, 0], ["Cr", "4l", 0, 0.5, 0.2429], ["Nb", "2d", 0, 0, 0.5], ["O", "4g", 0.3017, 0, 0], ["O", "4h", 0.309, 0, 0.5], ["O", "8n", 0, 0.1954, 0.2427]], "relaxed_in": "r²SCAN+U (U = 1.7 eV on Mn and 1 eV on Cr)", "starting_structure": "a calculated one from the Alexandria database"}, "values": {"magnetic_order": "antiferromagnetic", "kind_of_order_is_decided_in_this_method": true, "net_moment_μB_per_formula_unit": 0.0, "site_moments_μB": {"Mn": [2.55, -2.55], "Cr": [2.1, -2.1], "O1": [0.25, -0.25, 0.03, -0.03], "O2": [0.06, -0.06, 0.0]}, "list_of_orders": [{"order": "parallel spins", "energy_meV_per_magnetic_atom": 0}, {"order": "Cr opposed to Mn (spins opposed in none of the Cr–Cr pairs at 2.89 Å, none at 3.04 Å, all of the Cr–Mn pairs at 3.50 Å and all at 3.53 Å)", "energy_meV_per_magnetic_atom": 1.6}, {"order": "the ground state's order (spins opposed in none of the Cr–Cr pairs at 2.89 Å, none at 3.04 Å, half of the Cr–Mn pairs at 3.50 Å and half at 3.53 Å)", "energy_meV_per_magnetic_atom": 12.9}, {"order": "spins opposed in all of the Cr–Cr pairs at 2.89 Å, none at 3.04 Å, half of the Cr–Mn pairs at 3.50 Å and half at 3.53 Å", "energy_meV_per_magnetic_atom": 54}]}, "ground_state": {"method": "r²SCAN+U", "program": "dft", "energy_above_hull_meV_per_atom": 37}, "notes_on_the_results": {"notes": ["By their coarse meshes of k-points, the list's energies can be several meV off.", "Spins are parallel out to 3.04 Å, and opposed in half of the Cr–Mn pairs at 3.50 Å and in half at 3.53 Å. The spins form (110) layers 2.3 Å apart, two up and two down.", "This is the lowest state found from 16 collinear starts. The list's distances and energies, per Mn or Cr atom, are from rougher runs with fewer k-points, on the structure relaxed from parallel spins. With the two compared states relaxed and with the full k-points, this state lies 3.4 meV per Mn or Cr atom below parallel spins. The list leaves out further states, from +13.3 up.", "In its magnetic order, a distortion strains the crystal by up to 0.2% and shifts atoms by up to 0.04 Å, which is averaged out in the structure that is given. Before that averaging, Mn has 6 O (1 at 1.85, 4 at 1.91 and 1 at 2.00 Å); Cr has 6 O (1 at 1.89, 2 at 1.94 and 3 at 1.96 Å).", "The electrons with a U may settle in several states, and this is the lowest that a search found in this cell."]}}